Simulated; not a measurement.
{"formula": "Ag2ZrF6", "space_group": "P4_2/mnm", "property": "surface energy and band edges", "of": {"face": "(1 1 0)", "termination": "F, with 2 F at 0.63 Å beneath it as cut"}, "method": {"name": "r²SCAN on a slab, with HSE06 for the band edges that are marked so", "program": "dft", "known_error": "In our tests on ten faces, ionisation energies were on average 0.4 eV off in HSE06 and 0.8 in r²SCAN, and up to 1.1 and 1.7 too low (MgO), and seven faces' affinities 0.3 and 0.4 eV off on average, and up to 0.9 and 1.2; the surface energy is untested."}, "notes": ["The cut isn't flat, but goes round some atoms.", "The cut breaks 9.9 Ag–F (2.38 to 2.46 Å) bonds per nm², for the two new faces together.", "The slab is bare and stoichiometric. A learned potential (PET-OMat) chose its cut and starting positions, from which r²SCAN relaxed it, with its middle held. A reconstruction may have been missed.", "The remaining notes are on the crystal's structure and ground state.", "r²SCAN puts Cu's and Ag's filled d levels too high, so such a compound's gap is typically 1 to 2 eV too narrow, and can close."], "caution": "The crystal's structure or ground state is in some doubt; see the notes after the results.", "values": {"surface_energy_J_per_m2": 0.23, "ionisation_energy_eV": 7.13, "electron_affinity_eV": 4.31, "ionisation_energy_hse06_eV": 8.25, "electron_affinity_hse06_eV": 3.85, "gap_at_face_eV": 2.82, "tensile_surface_stress_averaged_over_directions_N_per_m": 0.6, "outer_atoms_move_out_from_slab_middle_A": {"F": 0.0}}, "structure": {"cell": {"a": 5.303, "c": 10.72}, "sites": [["Ag", "4e", 0, 0, 0.337], ["Zr", "2a", 0, 0, 0], ["F", "4f", 0.2686, 0.2686, 0], ["F", "8j", 0.3159, 0.3159, 0.3622]], "relaxed_in": "r²SCAN", "starting_structure": "a calculated one from the Alexandria database", "slab": {"atoms": 90, "thickness_A": 18.7, "surface_cell": {"a": 7.5, "b": 10.72, "gamma": 90.0}}}, "ground_state": {"method": "r²SCAN", "program": "dft", "energy_above_hull_meV_per_atom": 53, "magnetic_order": "none"}, "notes_on_the_results": {"notes": ["The remaining notes are on the crystal's structure and ground state.", "The crystal lies 53 meV per atom above another structure of this formula, one built by analogy with a form of K₂ZrF₆, in space group C2/c."]}, "run_times": {"this_property": ["The learned potential PET-OMat, first guess at the structure, which DFT may not use (18 atoms): 12 s on 4 vCPUs (AMD EPYC).", "The learned potential PET-OMat, screening and relaxations of candidate slabs, 3 runs (at most 128 atoms): from 1.9 min (1 face) to 11 min (13 faces) on 16 vCPUs (AMD EPYC), summing to 16 min.", "r²SCAN relaxation in a fixed cell (18 atoms, 16 k-points, cell with vacuum, 4 steps): 21 s on 4 vCPUs (Intel Xeon).", "r²SCAN relaxation in a fixed cell, 5 runs (cell with vacuum): from 21 s (36 atoms, 16 k-points, 5 steps) to 2.2 min (90 atoms, 8 k-points, 13 steps) on 16 vCPUs (Intel Xeon), summing to 5.0 min.", "r²SCAN single point, 7 runs: from 10 s (18 atoms, 48 k-points) to 42 s (54 atoms, 4 k-points, cell with vacuum) on 4 vCPUs (Intel Xeon), summing to 2.4 min.", "r²SCAN single point, 5 runs (cell with vacuum): from 22 s (54 atoms, 6 k-points) to 42 s (90 atoms, 8 k-points) on 16 vCPUs (Intel Xeon), summing to 2.5 min.", "r²SCAN single point with band energies, 3 runs (cell with vacuum): from 37 s (36 atoms, 16 k-points, bands at 17 k-points) to 2.4 min (90 atoms, 6 k-points, bands at 14 k-points) on 16 vCPUs (Intel Xeon), summing to 4.7 min.", "r²SCAN single point with band energies, 2 runs (18 atoms, bands at 1 k-point): 9 s (32 k-points) and 10 s (75 k-points) on 4 vCPUs (Intel Xeon).", "HSE06 single point, 4 runs: from 18 s (18 atoms, 75 k-points) to 2.6 min (54 atoms, 6 k-points, cell with vacuum) on 16 vCPUs (Intel Xeon), summing to 5.7 min.", "Together these used 9.3 vCPU-hours.", "These runs were for 3 cuts of its faces together."]}}